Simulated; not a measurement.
{"formula": "SiC", "crystal": "4H-SiC", "space_group": "P6_3mc", "property": "how much a point defect lowers the lattice thermal conductivity", "of": {"defect": "Au on C's site", "site": "2b (0.3333, 0.6667, 0.4381)", "charge": 3, "unpaired_electrons": 0, "guest's_distance_from_that_site_in_r²SCAN_Å": 0.02, "masses_amu": {"Au": 197.0, "C": 12.0}, "1e20_per_cm3_as_percent_of_the_atoms": 0.1}, "series": ["Defects on C's site in 4H-SiC, at a charge of +3, as scatterers of heat", "Au on C's site in 4H-SiC, at each charge, as a scatterer of heat", "Au on C's site in different crystals, at a charge of +3, as a scatterer of heat"], "method": {"programs": "VASP 6.6.1 for the forces, phono3py 4.13 for three-phonon scattering and the Boltzmann equation, FourPhonon 1.3 for four-phonon scattering, and our own scripts for the sum over the three lowest branches, isotope scattering (by Tamura's formula), relaxations, force constants and T-matrix", "steps": ["The defect's spin and starting structure were taken from a separate search of ours in VASP, among several structures. By that search's energies in r²SCAN, set against HSE06's band edges, this is its stable charge for Fermi levels from 0 to 1.19 eV above the valence-band top, in a gap of 3.14 eV.", "It was relaxed in r²SCAN in supercells of 72 and 256 sites, and from r²SCAN's structure in HSE06 and in PBEsol in 72, each at that method's own lattice constants, in a uniform background charge. Since one k-point can distort a defect in the small supercell, r²SCAN relaxed it there with 3 symmetric ones, and the force that one alone then leaves was taken out of the other two methods' relaxations. Its distances and stretching constants are given for the large supercell in r²SCAN, and for the small one in the other two.", "In each of those, force constants were calculated for the guest and its first neighbours, and for any far-moved or spin-bearing atoms and their neighbours, by moves of ±0.02 Å, with symmetry used for equivalent atoms. HSE06 and PBEsol take the change from the small supercell to the large one from r²SCAN. Further out, to about 8 Å, the change in the force constants comes from the defect's strain and the pure crystal's third-order constants.", "Each phonon's rate of scattering is the T-matrix's, which holds to all orders for one defect in an endless crystal (after Mingo and others, 2010). It's averaged over the defect's orientations, multiplied by the concentration, and added to the phonon's other rates. A rate that is given for a frequency is a weighted mean over the phonons within about 12% of it, each scaled to it as the fourth power (or within about 20% and as the square, for the pure crystal's). So near a sharp resonance it can be far from the rate at that very frequency. Mass and bonds interfere, so their separate parts don't add up to the whole. A resonance here is a frequency at which one scattering channel's phase shift rises through an odd multiple of π/2, where that channel scatters as strongly as it can. It may be sharp or very broad, and is counted only if the shift goes on by at least 0.1π before it falls back. The shifts are found with the crystal's spectrum smoothed over about 0.2% of its highest frequency, so a resonance that needs a sharper feature of that spectrum, such as a flat band's edge, isn't counted. In 200 tests on coarser grids of frequencies and wavevectors, 96% gave the same result within 3%. In the others the lowest resonance moved by up to 60%, or was found on only one grid.", "The pure crystal was relaxed in each method, at 0 K and with no thermal expansion. HSE06's was relaxed in r²SCAN with the hybrid's change in the forces and stress added, as found in a supercell of 72 atoms.", "Its harmonic force constants come from moving each atom by ±0.02 Å, in r²SCAN in a supercell of 256 atoms. HSE06's and PBEsol's are those, plus the method's own difference from r²SCAN in 72 atoms. Each supercell has one k-point, away from Γ, and a cutoff of 420 eV. The dipoles' long-range part has VASP's Born charges in PBEsol, and the electronic permittivity in r²SCAN from our DFT code. It's multiplied by 1.02 in HSE06 and 0.92 in PBEsol, as fitted to their distant force constants.", "Its third- and fourth-order constants were fitted to the forces in small, randomly shaken supercells, in r²SCAN and in PBEsol. HSE06 has no fit of its own. It takes r²SCAN's, with the third order multiplied by 1.03, the ratio of the two methods' cubic forces in one shaken supercell.", "The conductivity is the lattice's alone, with three-phonon, four-phonon and natural isotope scattering, and is a mean over directions unless one is named. Relaxation times were summed over a mesh of 3,703 wavevectors, except in the three lowest branches, which our own script summed over 6,000 distinct ones that crowd towards Γ. There the three- and four-phonon rates are interpolated, with the three-phonon ones near Γ calculated on meshes two and four times as fine. For longer waves than were calculated, both are taken to fall as the square of the frequency. What the full solution of the Boltzmann equation adds to the relaxation times' result was taken from a mesh of 1,125 wavevectors, and the tunnelling between branches was added."], "known_error": "This method missed our pass mark against measurements at 300 K. For 11 impurities that give few free carriers, r²SCAN's added thermal resistivity is typically off by a factor of 1.6, either way, where the mark was 1.5. The worst three are off by 2.5 to 3, and the conductivity itself typically by 22%. Of 21 pairs of their samples that differ clearly, 15 are in the right order. A twelfth impurity gave no result. It's much worse for dopants that give free carriers. For five in Si, 3C-SiC and GaN, the measured added resistivity is typically four times r²SCAN's, and can be far more, probably because the carriers' own scattering is left out. So these values aren't those of a crystal with that many free carriers. The change in the force constants is cut off beyond the nearest atoms, in every method alike. Against r²SCAN's own forces for a frozen sound wave, on ten dopants, that put the bonds' part of the scattering off by about 10% in the middle of the acoustic band, and by a typical factor of 1.5 (2.7 at worst) at the lowest frequencies tested, either way. Against published calculations of 12 defects, r²SCAN's added resistivity is within 40% for nine. For three shallow dopants it's about two to four times smaller than theirs, which we haven't explained."}, "results": {"r²SCAN": {"mean_conductivity_at_300_K_without_free_carriers_W_per_m_K": {"pure": 412, "1e17 per cm³": 405, "1e18 per cm³": 384, "1e19 per cm³": 302, "1e20 per cm³": 124, "1e21 per cm³": 28.4}, "defects_per_cm3_that_lower_it_by": {"a tenth": 1.9e+18, "half": 3.5e+19}, "with_1e20_defects_per_cm3": {"fall_at_300_K_percent": 70, "added_thermal_resistivity_at_300_K_m_K_per_kW": 5.6, "conductivity_at_300_K_with_part_of_the_scattering_W_per_m_K": {"the change of mass alone": 121, "the change of the bonds alone": 196}, "other_conductivities_W_per_m_K": {"across c, at 300 K": {"pure": 438, "with_defects": 129}, "along c, at 300 K": {"pure": 361, "with_defects": 113}, "at 200 K": {"pure": 898, "with_defects": 158}, "at 400 K": {"pure": 260, "with_defects": 104}, "at 600 K": {"pure": 150, "with_defects": 78.7}, "with boundaries that limit free paths to 20 nm, at 300 K": {"pure": 32.1, "with_defects": 24.3}, "with boundaries that limit free paths to 100 nm, at 300 K": {"pure": 93.8, "with_defects": 51.9}, "with boundaries that limit free paths to 1000 nm, at 300 K": {"pure": 233, "with_defects": 85.6}}, "below_which_half_of_the_heat_is_carried_by_relaxation_times_at_300_K": {"frequency_THz": {"pure": 5.1}, "free_path_nm": {"pure": 700}}, "mean_scattering_rates_of_phonons_at_300_K_per_ns": {"2 THz": {"by_the_defects": 73, "by_their_mass_alone": 5.2, "by_their_bonds_alone": 0.35, "in_the_pure_crystal": 1.9}, "3 THz": {"by_the_defects": 61, "by_their_mass_alone": 70, "by_their_bonds_alone": 2.2, "in_the_pure_crystal": 6.6}, "4 THz": {"by_the_defects": 25, "by_their_mass_alone": 860, "by_their_bonds_alone": 13, "in_the_pure_crystal": 6.6}, "6 THz": {"by_the_defects": 37, "by_their_mass_alone": 130, "by_their_bonds_alone": 170, "in_the_pure_crystal": 22}, "8 THz": {"by_the_defects": 110, "by_their_mass_alone": 62, "by_their_bonds_alone": 100, "in_the_pure_crystal": 30}, "12 THz": {"by_the_defects": 140, "by_their_mass_alone": 79, "by_their_bonds_alone": 100, "in_the_pure_crystal": 100}}}, "lowest_resonance": {"frequency_THz": 2.3}, "the_guest's_neighbours": [{"to": "3 Si", "distance_Å": 2.3, "stretching_constant_eV_per_Å2": 11.4}, {"to": "1 Si", "distance_Å": 2.32, "stretching_constant_eV_per_Å2": 10.6}], "C's_neighbours_in_the_pure_crystal": [{"to": "3 Si", "distance_Å": 1.88, "stretching_constant_eV_per_Å2": 10.3}, {"to": "1 Si", "distance_Å": 1.89, "stretching_constant_eV_per_Å2": 9.6}], "principal_stiffnesses_against_moving_that_atom_alone_eV_per_Å2": {"Au": [16.7, 16.7, 17.0], "C in the pure crystal": [25.0, 25.5, 25.5]}}, "HSE06": {"mean_conductivity_at_300_K_without_free_carriers_W_per_m_K": {"pure": 454, "1e17 per cm³": 446, "1e18 per cm³": 421, "1e19 per cm³": 329, "1e20 per cm³": 131, "1e21 per cm³": 29.3}, "defects_per_cm3_that_lower_it_by": {"a tenth": 1.8e+18, "half": 3.3e+19}, "with_1e20_defects_per_cm3": {"fall_at_300_K_percent": 71, "added_thermal_resistivity_at_300_K_m_K_per_kW": 5.5, "conductivity_at_300_K_with_part_of_the_scattering_W_per_m_K": {"the change of mass alone": 126, "the change of the bonds alone": 198}, "other_conductivities_W_per_m_K": {"across c, at 300 K": {"pure": 482, "with_defects": 137}, "along c, at 300 K": {"pure": 396, "with_defects": 119}, "at 200 K": {"pure": 973, "with_defects": 164}, "at 400 K": {"pure": 287, "with_defects": 110}, "at 600 K": {"pure": 165, "with_defects": 84.4}, "with boundaries that limit free paths to 20 nm, at 300 K": {"pure": 33.0, "with_defects": 24.8}, "with boundaries that limit free paths to 100 nm, at 300 K": {"pure": 98.2, "with_defects": 53.3}, "with boundaries that limit free paths to 1000 nm, at 300 K": {"pure": 251, "with_defects": 90.0}}, "below_which_half_of_the_heat_is_carried_by_relaxation_times_at_300_K": {"frequency_THz": {"pure": 5.1}, "free_path_nm": {"pure": 820}}, "mean_scattering_rates_of_phonons_at_300_K_per_ns": {"2 THz": {"by_the_defects": 530, "by_their_mass_alone": 5.2, "by_their_bonds_alone": 0.43, "in_the_pure_crystal": 1.8}, "3 THz": {"by_the_defects": 31, "by_their_mass_alone": 70, "by_their_bonds_alone": 3.0, "in_the_pure_crystal": 6.0}, "4 THz": {"by_the_defects": 20, "by_their_mass_alone": 840, "by_their_bonds_alone": 29, "in_the_pure_crystal": 5.9}, "6 THz": {"by_the_defects": 37, "by_their_mass_alone": 130, "by_their_bonds_alone": 71, "in_the_pure_crystal": 20}, "8 THz": {"by_the_defects": 120, "by_their_mass_alone": 63, "by_their_bonds_alone": 110, "in_the_pure_crystal": 30}, "12 THz": {"by_the_defects": 140, "by_their_mass_alone": 80, "by_their_bonds_alone": 110, "in_the_pure_crystal": 91}}}, "lowest_resonance": {"frequency_THz": 2.1}, "the_guest's_neighbours": [{"to": "3 Si", "distance_Å": 2.29, "stretching_constant_eV_per_Å2": 12.1}, {"to": "1 Si", "distance_Å": 2.31, "stretching_constant_eV_per_Å2": 10.9}], "C's_neighbours_in_the_pure_crystal": [{"to": "3 Si", "distance_Å": 1.88, "stretching_constant_eV_per_Å2": 10.8}, {"to": "1 Si", "distance_Å": 1.89, "stretching_constant_eV_per_Å2": 10.1}], "principal_stiffnesses_against_moving_that_atom_alone_eV_per_Å2": {"Au": [15.9, 15.9, 16.3], "C in the pure crystal": [25.8, 26.3, 26.3]}}, "PBEsol": {"mean_conductivity_at_300_K_without_free_carriers_W_per_m_K": {"pure": 415, "1e17 per cm³": 409, "1e18 per cm³": 387, "1e19 per cm³": 304, "1e20 per cm³": 122, "1e21 per cm³": 27.7}, "defects_per_cm3_that_lower_it_by": {"a tenth": 2e+18, "half": 3.5e+19}, "with_1e20_defects_per_cm3": {"fall_at_300_K_percent": 71, "added_thermal_resistivity_at_300_K_m_K_per_kW": 5.8, "conductivity_at_300_K_with_part_of_the_scattering_W_per_m_K": {"the change of mass alone": 117, "the change of the bonds alone": 183}, "other_conductivities_W_per_m_K": {"across c, at 300 K": {"pure": 440, "with_defects": 128}, "along c, at 300 K": {"pure": 363, "with_defects": 111}, "at 200 K": {"pure": 888, "with_defects": 153}, "at 400 K": {"pure": 262, "with_defects": 103}, "at 600 K": {"pure": 151, "with_defects": 78.5}, "with boundaries that limit free paths to 20 nm, at 300 K": {"pure": 31.6, "with_defects": 23.8}, "with boundaries that limit free paths to 100 nm, at 300 K": {"pure": 92.0, "with_defects": 50.7}, "with boundaries that limit free paths to 1000 nm, at 300 K": {"pure": 230, "with_defects": 84.6}}, "below_which_half_of_the_heat_is_carried_by_relaxation_times_at_300_K": {"frequency_THz": {"pure": 4.9}, "free_path_nm": {"pure": 850}}, "mean_scattering_rates_of_phonons_at_300_K_per_ns": {"2 THz": {"by_the_defects": 570, "by_their_mass_alone": 6.3, "by_their_bonds_alone": 0.47, "in_the_pure_crystal": 2.2}, "3 THz": {"by_the_defects": 33, "by_their_mass_alone": 100, "by_their_bonds_alone": 3.2, "in_the_pure_crystal": 6.0}, "4 THz": {"by_the_defects": 21, "by_their_mass_alone": 820, "by_their_bonds_alone": 31, "in_the_pure_crystal": 5.8}, "6 THz": {"by_the_defects": 41, "by_their_mass_alone": 100, "by_their_bonds_alone": 72, "in_the_pure_crystal": 23}, "8 THz": {"by_the_defects": 120, "by_their_mass_alone": 60, "by_their_bonds_alone": 110, "in_the_pure_crystal": 35}, "12 THz": {"by_the_defects": 130, "by_their_mass_alone": 89, "by_their_bonds_alone": 99, "in_the_pure_crystal": 100}}}, "lowest_resonance": {"frequency_THz": 2.1}, "the_guest's_neighbours": [{"to": "3 Si", "distance_Å": 2.29, "stretching_constant_eV_per_Å2": 11.7}, {"to": "1 Si", "distance_Å": 2.31, "stretching_constant_eV_per_Å2": 10.8}], "C's_neighbours_in_the_pure_crystal": [{"to": "3 Si", "distance_Å": 1.88, "stretching_constant_eV_per_Å2": 10.4}, {"to": "1 Si", "distance_Å": 1.9, "stretching_constant_eV_per_Å2": 9.7}], "principal_stiffnesses_against_moving_that_atom_alone_eV_per_Å2": {"Au": [15.6, 15.6, 16.0], "C in the pure crystal": [23.9, 24.5, 24.5]}}}, "agreement": "At 300 K, 1e20 of these defects per cm³ lower the mean conductivity by 70% in r²SCAN, 71% in HSE06 and 71% in PBEsol. So the methods agree closely on the added resistivity, whose largest value is 1.06 times the smallest. Beside that of the C that it replaces, the guest's mean stiffness is 34% lower in r²SCAN, 39% lower in HSE06 and 35% lower in PBEsol. In every method the change of mass alone scatters more than that of the bonds. The lowest resonance is at 2.3 THz in r²SCAN, 2.1 THz in HSE06 and 2.1 THz in PBEsol.", "structure": {"host": {"cell_in_Å": {"r²SCAN": {"a": 3.076, "c": 10.071}, "HSE06": {"a": 3.069, "c": 10.048}, "PBEsol": {"a": 3.079, "c": 10.08}}, "sites_in_r²SCAN": [["Si", "2a", 0.0, 0.0, 0.0], ["Si", "2b", 0.3333, 0.6667, 0.25], ["C", "2a", 0.0, 0.0, 0.1874], ["C", "2b", 0.3333, 0.6667, 0.4381]], "starting_structure": "a calculated one from the Alexandria database"}, "the_guest's_place_in_r²SCAN_as_fractions_of_the_cell": [0.335, 0.668, 0.436], "nearby_atoms_in_r²SCAN_in_Å_from_the_guest_with_x_along_a_and_y_in_the_plane_of_a_and_b": [["Au", 0.0, 0.0, 0.0], ["Si", 0.0, -2.16, 0.8], ["Si", -1.87, 1.08, 0.8], ["Si", 1.87, 1.08, 0.8], ["Si", 0.0, 0.0, -2.32], ["C", 3.11, -0.01, 0.01], ["C", 1.55, 2.7, 0.01], ["C", -1.56, 2.7, 0.02], ["C", 1.56, -2.7, 0.02], ["C", -3.12, -0.01, 0.01], ["C", -1.56, -2.7, 0.01], ["C", 0.0, -1.81, -2.55], ["C", -1.57, 0.9, -2.55], ["C", 1.56, 0.9, -2.55], ["C", 0.0, -1.8, 2.58], ["C", -1.56, 0.9, 2.58], ["C", 1.55, 0.9, 2.58]]}, "notes": {"on all the methods": ["These values are for this defect alone, spread at random, with no clusters or precipitates. The higher concentrations may be far more than the crystal can dissolve.", "A charged defect comes with free carriers or with other defects that balance its charge, and their own scattering is left out, as is any heat that carriers conduct. For a shallow dopant, the free carriers can scatter more than the dopant does.", "The charge's pull on the ions is included only within the supercell. In 16 tests in r²SCAN, carrying it on to 11 Å by Coulomb's law typically raised the added resistivity by about 10% (from −4 to +21%), so it's probably a little low here, unless other charges screen that pull. The rates at the lowest frequencies typically rose by half, and at most nearly threefold, while some others fell. In 56 more tests it moved the lowest resonance by over 10% in about a tenth, and at most by a factor of two.", "Spin–orbit coupling is left out.", "In r²SCAN, the added resistivity at 1e20 per cm³ changes by 4.3% without the finest mesh of wavevectors, by relaxation times.", "In the small supercell, one k-point leaves a force of up to 0.30 eV/Å in r²SCAN on the structure that was relaxed with several. So the defect feels its periodic images strongly there, and the other methods' differences from r²SCAN are less sure.", "The pure crystal's own force constants and scattering rates were calculated once beforehand, in 392 core-hours, which the runs below leave out.", "VASP prints its BRMIX warning once in a charged cell's first, rough run, since that starts from neutral atoms' density. That one is harmless."]}, "run_times": ["r²SCAN relaxation in VASP, 2 runs (72 to 256 atoms): 306 to 1,505 s each on 32 vCPUs (AMD EPYC).", "r²SCAN relaxation in VASP (72 atoms): 68 s on 16 vCPUs (AMD EPYC).", "r²SCAN force constants in VASP (72 atoms): 1,102 s on 16 vCPUs (AMD EPYC).", "the change in the force constants, and the supercell's stability, 4 runs: 1 to 2 s each on 4 vCPUs (AMD EPYC).", "r²SCAN force constants in VASP, 6 runs (256 atoms): 1,130 to 3,714 s each on 32 vCPUs (AMD EPYC, Intel Xeon).", "the T-matrix, and the Boltzmann equation in phono3py, 3 runs: 275 to 414 s each on 16 vCPUs (AMD EPYC).", "the scattering's phase shifts, for any resonances, 3 runs: 73 to 85 s each on 16 vCPUs (AMD EPYC, Intel Xeon).", "HSE06 relaxation in VASP (72 atoms): 197 s on 16 vCPUs (Intel Xeon).", "HSE06 force constants in VASP, 2 runs (72 atoms): 649 to 1,866 s each on 16 vCPUs (AMD EPYC).", "PBEsol relaxation in VASP (72 atoms): 86 s on 16 vCPUs (AMD EPYC).", "PBEsol force constants in VASP (72 atoms): 562 s on 16 vCPUs (Intel Xeon)."]}